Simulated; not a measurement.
{"material": "amorphous SiO₂/largely crystalline HfO₂ with an oxide layer of 75% Ba and 25% Yb", "family": "dipole layers between amorphous silica and largely crystalline hafnia", "design": {"dopant": "Yb", "codopant": "Ba", "share": 75}, "added_cations_1e14_per_cm2": {"Ba": 5.44, "Yb": 1.81}, "method": "Learned potentials made this structure. NEP89 quenched the two films, and PET-MAD relaxed them, and then, with every mass set to 25 u, melted the middle of the stack at 5000 K, held it at 3200 K for 4.5 ps, cooled it to 1400 K in 9 ps and then to 100 K, and relaxed it. r²SCAN in VASP at 420 eV (PAW, Γ point, dipole correction) then relaxed it for up to 12 steps, towards 0.12 eV/Å. Atoms tagged 0 stayed where the potentials put them, and those tagged 2 moved as one body. A threshold shift is the vacuum step of a blank, which is the same stack with a layer of HfO₂, less this stack's. The learned potential is poor for open 4f shells, so it melted Lu in place of Yb, and only the DFT relaxation tells the two apart. There Yb is trivalent, with its 4f electrons held in the core, so their levels are left out of the gap. Our DFT code has no PAW file of Eu, Gd or Yb with 4f in the core, so VASP calculated these cells. The undoped ones are our DFT code's.", "check_against_measurements": "This method missed its check: for six elements, differences between mean shifts were 0.32 V off, where 0.25 was allowed and predicting no change gives 0.44. That supports a large change's direction, and not its size. The other quantities are unchecked. No measured shift was compared for Ba. No measured shift was compared for Yb.", "limits": "There is no silicon channel, gate metal or fixed charge, and the layer was put at the interface by hand. The potentials have no explicit long-range electrostatics. PET-MAD's energies favour large dipoles more than r²SCAN's do, so it probably exaggerates differences between layers. The slab's free faces can set its gap. The melt's height is fixed by an assumed volume for each oxide, which the added thickness mostly repeats.", "note": "This is one small glass. Its step scatters from glass to glass by 0.6 to 1.2 V, depending on the layer, so only the mean of many is a prediction. A state's shares are of its weight inside VASP's PAW spheres, and another division would give other shares.", "zero_of_the_shifts": "The blank only adds HfO₂ to HfO₂, which should shift nothing, yet its vacuum step lies 0.26 ± 0.05 V from that of the stack with no layer, for an unknown cause. So the zero of these shifts is unsure by about that much, and those from the blank were mostly more negative than the measured ones.", "threshold_shift_of_all_cells_V": {"mean": -1.179, "standard_error": 0.086, "cells": 127, "mean_from_the_stack_with_no_layer": -0.911}, "r2SCAN": {"vacuum_step_hafnia_less_silica_eV": -0.108, "slab_gap_eV": 3.574, "highest_filled_state_shares": {"O": 0.91, "Si": 0.0, "Hf": 0.04, "Yb": 0.02, "Ba": 0.03}, "lowest_empty_state_shares": {"O": 0.55, "Si": 0.44, "Hf": 0.0, "Yb": 0.0, "Ba": 0.01}, "threshold_shift_V": -0.868, "largest_force_left_eV_per_angstrom": 0.234, "dopants": {"Ba": {"effective_coordination_number": 5.23, "oxygen_bond_angstrom": 2.721, "share_of_its_oxygens_on_Si": 0.62, "share_of_its_oxygens_on_Hf": 0.54}, "Yb": {"effective_coordination_number": 5.9, "oxygen_bond_angstrom": 2.229, "share_of_its_oxygens_on_Si": 0.09, "share_of_its_oxygens_on_Hf": 0.91}}, "Si_O_Si_bridges": 42, "oxygens_on_one_Si": 12, "O_O_bonds": 0}, "structure_from_the_learned_potentials": {"cell_angstrom": [10.5, 10.5, 30.0], "elements": "O O O O O O Si O Si Si Si O O O O O Si Si Si O O O O O O Si Si Si O O O Si O O O O Si O O O O Si O O O O Si Si O O Si Si O O Si O O O O O Si Si Si Si O O O Si O O O Si O O Hf O O Hf O Hf O O O Hf O Hf O O O O Hf O Hf Hf Hf Hf O O O O O O Hf O O O Hf O Hf O O O O Hf O O Hf Hf O O O Hf O O Hf O Hf O O O Hf Hf O O O Hf Hf O O O O Hf O O Yb Ba Ba O Yb Ba Ba O O O O Ba O O Ba O O", "tags": "10111001101101000101001001100010000101111001000010001111001111100101010121112212222122111221211121121122211112112222121221122112211122122111222111111111111111111", "positions_angstrom": [[7.786, 2.45, 10.124], [5.072, 6.774, 6.644], [8.279, 7.634, 10.431], [7.251, 5.08, 10.766], [0.265, 8.31, 12.302], [7.881, 7.636, 6.307], [1.552, 8.604, 6.649], [4.076, 6.518, 10.725], [3.137, 5.516, 9.86], [4.148, 9.952, 6.482], [4.885, 7.545, 11.701], [7.484, 2.001, 14.887], [2.979, 3.093, 6.551], [3.271, 2.848, 12.718], [3.766, 5.393, 8.374], [9.77, 1.144, 8.738], [4.413, 2.364, 6.782], [5.506, 5.959, 14.184], [8.202, 1.289, 9.142], [3.179, 4.013, 10.482], [1.189, 4.68, 8.133], [5.832, 3.13, 6.474], [2.041, 10.272, 12.479], [2.469, 7.542, 7.514], [9.342, 5.638, 5.586], [9.625, 7.635, 13.287], [3.388, 9.764, 13.328], [9.357, 4.074, 6.032], [6.7, 7.83, 8.498], [0.802, 9.751, 7.513], [1.594, 6.132, 9.962], [0.252, 5.694, 8.994], [4.373, 0.968, 5.934], [9.897, 6.681, 7.993], [2.63, 5.498, 6.051], [5.891, 8.591, 10.889], [3.447, 0.871, 8.936], [7.989, 3.237, 12.477], [0.684, 9.904, 10.146], [5.545, 3.056, 11.3], [8.982, 6.307, 12.499], [7.42, 2.819, 6.754], [1.883, 1.278, 8.752], [3.925, 5.686, 14.416], [0.444, 3.66, 5.944], [4.423, 2.023, 8.371], [1.805, 4.212, 6.676], [0.62, 0.262, 8.752], [3.787, 8.37, 12.509], [3.784, 10.035, 8.074], [9.432, 7.019, 6.453], [6.34, 7.835, 6.921], [4.681, 0.216, 13.407], [9.701, 5.314, 10.15], [7.142, 8.637, 9.831], [10.2, 4.25, 14.523], [8.34, 2.939, 5.346], [7.462, 1.465, 7.688], [0.537, 5.631, 16.788], [3.728, 1.234, 10.529], [3.916, 2.715, 11.274], [8.51, 6.102, 10.957], [10.119, 5.592, 15.484], [3.541, 6.37, 7.099], [8.438, 3.956, 7.43], [7.653, 10.231, 9.707], [2.795, 9.296, 5.776], [7.092, 3.507, 11.177], [5.598, 9.187, 6.356], [9.962, 0.336, 12.391], [0.24, 7.899, 5.91], [0.593, 9.89, 11.802], [7.761, 3.073, 22.636], [6.282, 5.484, 17.949], [2.511, 6.567, 20.531], [6.316, 4.55, 14.254], [7.76, 10.074, 22.636], [3.922, 1.319, 23.133], [3.748, 4.854, 20.997], [1.257, 6.568, 24.228], [7.804, 1.321, 24.593], [10.289, 6.57, 22.834], [10.288, 3.07, 22.836], [7.778, 3.18, 20.503], [2.551, 4.819, 24.604], [1.257, 3.068, 24.228], [3.947, 6.656, 19.029], [3.65, 8.395, 21.02], [8.796, 10.178, 18.994], [7.804, 4.821, 24.591], [6.511, 3.068, 24.223], [1.193, 8.054, 20.038], [9.174, 4.819, 23.12], [4.662, 1.4, 18.932], [10.292, 1.354, 18.598], [7.657, 9.973, 20.599], [0.111, 1.319, 24.649], [1.262, 5.117, 20.053], [8.632, 8.71, 13.886], [5.365, 1.318, 24.654], [5.968, 8.28, 17.643], [3.551, 9.975, 18.845], [1.257, 10.068, 24.229], [0.11, 4.82, 24.65], [2.511, 6.572, 22.647], [8.487, 1.318, 21.037], [7.846, 6.485, 20.556], [9.044, 4.809, 21.0], [2.146, 10.035, 20.32], [10.287, 10.068, 22.837], [8.923, 8.279, 17.05], [3.571, 1.242, 20.84], [5.035, 10.069, 22.841], [6.511, 6.568, 24.222], [2.552, 1.322, 24.605], [5.364, 8.318, 24.654], [4.968, 8.562, 19.351], [9.174, 1.319, 23.121], [0.956, 1.121, 20.45], [2.509, 3.073, 22.645], [7.762, 6.572, 22.635], [5.031, 4.687, 19.311], [1.014, 2.901, 18.496], [2.552, 8.321, 24.602], [3.924, 8.318, 23.131], [8.926, 2.987, 18.903], [8.133, 3.726, 14.392], [5.364, 4.818, 24.653], [7.803, 8.32, 24.59], [8.502, 5.483, 15.827], [9.932, 8.513, 18.813], [7.33, 6.872, 16.969], [0.11, 8.317, 24.65], [5.035, 3.068, 22.841], [6.524, 4.988, 20.645], [6.511, 10.067, 24.223], [9.175, 8.318, 23.12], [0.82, 9.948, 18.442], [6.019, 10.44, 19.599], [6.526, 8.076, 20.52], [5.036, 6.568, 22.839], [3.922, 4.818, 23.132], [2.509, 10.075, 22.646], [9.032, 8.345, 20.877], [2.186, 3.034, 20.369], [0.323, 10.193, 15.087], [3.534, 7.507, 16.295], [3.711, 3.241, 18.781], [10.324, 4.673, 18.609], [1.859, 5.013, 12.956], [4.669, 2.396, 14.882], [6.076, 6.945, 15.347], [8.884, 6.511, 18.834], [5.787, 6.675, 12.721], [5.098, 1.229, 17.073], [7.41, 0.24, 12.734], [9.797, 1.134, 16.746], [2.812, 9.374, 14.796], [7.373, 0.098, 16.752], [0.011, 6.874, 14.491], [6.08, 2.762, 19.549]]}, "structure_after_r2SCAN": {"cell_angstrom": [10.5, 10.5, 30.0], "elements": "O O O O O O Si O Si Si Si O O O O O Si Si Si O O O O O O Si Si Si O O O Si O O O O Si O O O O Si O O O O Si Si O O Si Si O O Si O O O O O Si Si Si Si O O O Si O O O Si O O Hf O O Hf O Hf O O O Hf O Hf O O O O Hf O Hf Hf Hf Hf O O O O O O Hf O O O Hf O Hf O O O O Hf O O Hf Hf O O O Hf O O Hf O Hf O O O Hf Hf O O O Hf Hf O O O O Hf O O Yb Ba Ba O Yb Ba Ba O O O O Ba O O Ba O O", "tags": "10111001101101000101001001100010000101111001000010001111001111100101010121112212222122111221211121121122211112112222121221122112211122122111222111111111111111111", "positions_angstrom": [[7.721, 2.418, 10.128], [5.072, 6.774, 6.644], [8.266, 7.596, 10.397], [7.206, 5.037, 10.69], [0.142, 8.286, 12.297], [7.881, 7.636, 6.307], [1.552, 8.604, 6.649], [4.058, 6.613, 10.616], [3.134, 5.536, 9.86], [4.148, 9.952, 6.482], [4.828, 7.588, 11.662], [7.152, 1.97, 14.827], [2.979, 3.093, 6.551], [3.112, 2.807, 12.665], [3.766, 5.393, 8.374], [9.77, 1.144, 8.738], [4.413, 2.364, 6.782], [5.283, 5.884, 14.064], [8.202, 1.289, 9.142], [3.189, 4.032, 10.47], [1.189, 4.68, 8.133], [5.832, 3.13, 6.474], [1.91, 10.253, 12.487], [2.469, 7.542, 7.514], [9.342, 5.638, 5.586], [9.474, 7.604, 13.242], [3.229, 9.724, 13.357], [9.357, 4.074, 6.032], [6.7, 7.83, 8.498], [0.802, 9.751, 7.513], [1.575, 6.128, 9.959], [0.252, 5.694, 8.994], [4.373, 0.968, 5.934], [9.897, 6.681, 7.993], [2.63, 5.498, 6.051], [5.895, 8.612, 10.889], [3.447, 0.871, 8.936], [7.951, 3.253, 12.479], [0.653, 9.889, 10.135], [5.497, 3.026, 11.349], [8.92, 6.245, 12.449], [7.42, 2.819, 6.754], [1.883, 1.278, 8.752], [3.695, 5.569, 14.204], [0.444, 3.66, 5.944], [4.423, 2.023, 8.371], [1.805, 4.212, 6.676], [0.62, 0.262, 8.752], [3.731, 8.423, 12.445], [3.784, 10.035, 8.074], [9.432, 7.019, 6.453], [6.34, 7.835, 6.921], [4.486, 0.22, 13.51], [9.679, 5.281, 10.116], [7.145, 8.637, 9.832], [9.974, 4.228, 14.564], [8.34, 2.939, 5.346], [7.462, 1.465, 7.688], [0.157, 5.646, 16.866], [3.723, 1.223, 10.522], [3.863, 2.709, 11.274], [8.462, 6.057, 10.906], [9.826, 5.579, 15.504], [3.541, 6.37, 7.099], [8.438, 3.956, 7.43], [7.658, 10.218, 9.674], [2.795, 9.296, 5.776], [7.043, 3.485, 11.182], [5.598, 9.187, 6.356], [9.803, 0.315, 12.3], [0.24, 7.899, 5.91], [0.477, 9.871, 11.798], [7.242, 2.972, 22.497], [5.767, 5.329, 17.769], [2.029, 6.464, 20.409], [6.122, 4.496, 14.154], [7.242, 9.973, 22.498], [3.404, 1.218, 22.995], [3.252, 4.751, 20.864], [0.738, 6.468, 24.09], [7.286, 1.22, 24.455], [9.77, 6.47, 22.696], [9.769, 2.969, 22.698], [7.264, 3.081, 20.385], [2.033, 4.718, 24.466], [0.739, 2.968, 24.09], [3.478, 6.554, 18.919], [3.155, 8.295, 20.889], [8.31, 10.068, 18.874], [7.286, 4.72, 24.453], [5.993, 2.967, 24.084], [0.71, 7.955, 19.925], [8.656, 4.719, 22.982], [4.181, 1.29, 18.834], [9.773, 1.273, 18.508], [7.166, 9.875, 20.474], [-0.408, 1.218, 24.51], [0.773, 5.026, 19.978], [8.43, 8.667, 13.774], [4.846, 1.217, 24.516], [5.553, 8.14, 17.588], [3.069, 9.871, 18.728], [0.739, 9.967, 24.09], [-0.408, 4.719, 24.512], [1.992, 6.471, 22.509], [7.997, 1.22, 20.897], [7.31, 6.398, 20.458], [8.532, 4.715, 20.847], [1.668, 9.939, 20.202], [9.768, 9.968, 22.699], [8.523, 8.175, 16.948], [3.067, 1.13, 20.715], [4.517, 9.968, 22.703], [5.992, 6.467, 24.084], [2.033, 1.221, 24.467], [4.845, 8.217, 24.515], [4.482, 8.468, 19.25], [8.656, 1.218, 22.983], [0.466, 1.006, 20.31], [1.991, 2.972, 22.507], [7.243, 6.472, 22.497], [4.527, 4.568, 19.189], [0.469, 2.838, 18.43], [2.034, 8.22, 24.464], [3.405, 8.218, 22.993], [8.393, 2.884, 18.782], [7.903, 3.666, 14.416], [4.846, 4.718, 24.515], [7.285, 8.219, 24.452], [8.199, 5.418, 15.804], [9.46, 8.425, 18.728], [6.917, 6.751, 16.937], [-0.409, 8.217, 24.512], [4.517, 2.968, 22.703], [6.019, 4.906, 20.493], [5.993, 9.967, 24.085], [8.656, 8.218, 22.982], [0.33, 9.844, 18.317], [5.518, 10.334, 19.509], [6.027, 7.989, 20.421], [4.517, 6.467, 22.701], [3.404, 4.718, 22.994], [1.991, 9.974, 22.508], [8.527, 8.241, 20.754], [1.698, 2.943, 20.242], [0.087, 9.929, 15.271], [3.203, 7.237, 16.2], [3.218, 3.122, 18.648], [9.79, 4.589, 18.598], [1.535, 4.821, 12.865], [4.406, 2.437, 14.9], [5.763, 6.865, 15.268], [8.326, 6.418, 18.716], [5.67, 6.632, 12.65], [4.692, 1.114, 17.003], [7.256, 0.25, 12.722], [9.37, 1.034, 16.64], [2.616, 9.205, 14.768], [6.914, -0.048, 16.604], [-0.228, 6.86, 14.521], [5.558, 2.662, 19.478]]}, "run_times": ["melt and quench of 2 cells with the learned potential PET-MAD, 64 runs (161 atoms): 2,278 to 5,481 s each on 4 vCPUs (AMD EPYC, Intel Xeon).", "r²SCAN relaxation in VASP, 127 runs (161 atoms): 1,347 to 9,140 s each on 16 vCPUs (AMD EPYC, Intel Xeon).", "HSE06 single point in VASP, 4 runs (161 atoms): 1,898 to 2,344 s each on 16 vCPUs (AMD EPYC)."]}